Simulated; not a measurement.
{"formula": "Sc4CoNi2", "space_group": "R-3m", "property": "magnetic ground state among collinear orders", "method": {"name": "r²SCAN", "program": "dft", "known_error": "On metals of V to Ni other than oxides and halides in our tests, it told rightly whether a magnet has a net moment or is an antiferromagnet in 82 of 96, made strong magnets' net moments 14% too large on average, and gave moments to 13 of 22 that have no magnetic order. Its competing phases and elements may have used any of our builds. Put on one zero, their energies agreed within 0.13 meV per atom in nine of ten, but about one magnetic run in fifty ended in another state."}, "notes": ["The moments are spins alone, and a site's is that within a sphere whose radius is about 0.4 of its atom's shortest bond.", "r²SCAN puts the magnetic metals Cr, Fe and Co too low in energy beside many of their compounds, so one that has been made can seem unstable, most of all where that element is among its competing phases.", "Plain r²SCAN's moments in the antiferromagnetic metals that we tested were about right where the measured ones are large, but 1 to 2 μB too high where those are about 2 μB or less. Plain r²SCAN also gives moments, small or large, to many metals that have no magnetic order."], "caution": "Some of these results are doubtful; see the notes after them.", "structure": {"cell": {"a": 4.41, "c": 21.684}, "sites": [["Sc", "6c", 0, 0, 0.1247], ["Sc", "6c", 0, 0, 0.3763], ["Co", "3a", 0, 0, 0], ["Ni", "6c", 0, 0, 0.254]], "relaxed_in": "r²SCAN", "starting_structure": "a calculated one from the Alexandria database"}, "values": {"magnetic_order": "antiferromagnetic", "kind_of_order_is_decided_in_this_method": true, "net_moment_μB_per_formula_unit": 0.0, "site_moments_μB": {"Co": [0.98, -0.98], "Ni": [0.08, -0.08]}, "list_of_orders": [{"order": "the ground state's order (spins opposed in 2/3 of the Co–Co pairs at 4.41 Å and 2/3 at 7.66 Å)", "energy_meV_per_magnetic_atom": -5.7}, {"order": "spins opposed in none of the Co–Co pairs at 4.41 Å and all at 7.66 Å", "energy_meV_per_magnetic_atom": -3.9}, {"order": "parallel spins on Co", "energy_meV_per_magnetic_atom": 0}, {"order": "spins opposed in 2/3 of the Co–Co pairs at 4.41 Å and 1/3 at 7.66 Å", "energy_meV_per_magnetic_atom": 1.8}]}, "ground_state": {"method": "r²SCAN", "program": "dft", "energy_above_hull_meV_per_atom": 55}, "notes_on_the_results": {"notes": ["By their coarse meshes of k-points, the list's energies can be several meV off.", "Spins are opposed in 2/3 of the Co–Co pairs at 4.41 Å. The spins form alternating (012) layers, 3.6 Å apart.", "This is the lowest state found from five collinear starts. The list's distances and energies, per Co, are from rougher runs with fewer k-points, on the structure relaxed from parallel spins. With the full k-points, and relaxed only where that promised a gain, this state lies 5.3 meV per Co below the state whose large Co spins are parallel. Relaxing this order promised next to no gain, so its structure is the one to which the parallel start relaxed. The list leaves out the state without moments, which lies at +27.", "By our own fit to the orders' energies, the couplings compete. So a non-collinear order, which this search leaves out, may be lower."]}}